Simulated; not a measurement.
{"formula": "C11H14BrKN4O2Pt", "space_group": "C2/m", "property": "effective masses", "method": {"name": "r²SCAN+rVV10 without spin–orbit coupling or phonons, as the bare bands' conductivity masses, averaged over each edge's carriers at 300 K", "program": "The DFT code and BoltzTraP2 26.3.1"}, "notes": ["A carrier's mass is the harmonic mean over directions.", "The distance to the next band is the least at one k-point, among the states within 0.1 eV of the edge.", "A density-of-states mass gives the effective density of states at 300 K, and can lie under the conductivity mass where a band isn't parabolic.", "Spin–orbit coupling on its heavy atoms can change the masses markedly.", "Values are capped at 50 mₑ. A heavier mass is only rough, and the interpolation's noise can make it far too light.", "Coordinates of k are in the reciprocal axes of the conventional cell.", "The remaining notes are on the crystal's structure and ground state.", "In our tests on compounds of Rh, Ir, Pd, Pt or Au with oxygen or a halogen, the gap in r²SCAN+rVV10 was typically 30 to 50% narrower than HSE06's, which may itself be too wide."], "caution": "Some of these results are doubtful; see the notes after them.", "structure": {"cell": {"a": 10.271, "b": 17.853, "c": 8.005, "beta": 101.63}, "sites": [["K", "4i", 0.0079, 0, 0.2972], ["Pt", "4i", 0.3159, 0, 0.6512], ["C", "4i", 0.345, 0, 0.217], ["C", "8j", 0.0388, 0.3124, 0.8152], ["C", "8j", 0.0539, 0.4245, 0.2632], ["C", "8j", 0.138, 0.3638, 0.8409], ["C", "8j", 0.2061, 0.151, 0.5506], ["C", "8j", 0.2116, 0.3193, 0.2826], ["O", "8j", 0.1704, 0.0759, 0.5561], ["N", "8j", 0.0776, 0.3506, 0.2477], ["N", "8j", 0.0791, 0.4325, 0.7945], ["H", "4i", 0.2585, 0, 0.112], ["H", "4i", 0.3127, 0, 0.3403], ["H", "8j", 0.0393, 0.253, 0.8414], ["H", "8j", 0.1154, 0.1855, 0.5212], ["H", "8j", 0.2016, 0.2585, 0.2869], ["H", "8j", 0.2441, 0.3588, 0.8873], ["H", "8j", 0.2373, 0.3387, 0.5508], ["H", "8j", 0.2391, 0.1661, 0.8222], ["Br", "4g", 0, 0.1234, 0]], "relaxed_in": "r²SCAN+rVV10", "starting_structure": "a measured one from the Crystallography Open Database"}, "values": {"electron_mass_mₑ": 3.8, "electron_masses_by_direction_mₑ": {"at 3° from c": 1.3, "at 3° from the normal to the bc plane": 20, "along b": "over 50"}, "electron_density_of_states_mass_mₑ": 5.9, "effective_density_of_conduction_states_at_300_K_per_cm3": 3.6e+20, "conduction_bottom_at": "zone-boundary point k = (0.5, 0.5, −0.5)", "distance_to_the_next_conduction_band_eV": 0.71, "hole_mass_mₑ": 8.7, "hole_masses_by_direction_mₑ": {"at 3° from c": 3.7, "at 3° from the normal to the bc plane": 14, "along b": "over 50"}, "hole_density_of_states_mass_mₑ": 6.5, "effective_density_of_valence_states_at_300_K_per_cm3": 4.2e+20, "valence_top_at": "zone-boundary point k = (0, 0, 0.5)", "distance_to_the_next_valence_band_eV": 0.07}, "ground_state": {"method": "r²SCAN+rVV10", "program": "dft", "energy_above_hull_meV_per_atom": 220, "magnetic_order": "none"}, "notes_on_the_results": {"notes": ["Electrons, whose edge lies at the zone-boundary point k = (0.5, 0.5, −0.5): 1.34 mₑ at 3° from c, 20.3 at 3° from the normal to the bc plane and 2300 along b, with a harmonic mean of 3.76. Their density-of-states mass, with all bands and valleys, is 5.92 mₑ. At the edge's own wavevector, the next band lies 0.89 eV higher. Among the states within 0.1 eV of the edge, that vertical distance falls to about 0.71 eV.", "Holes, whose edge lies at the zone-boundary point k = (0, 0, 0.5): 3.74 mₑ at 3° from c, 14.0 at 3° from the normal to the bc plane and 210 along b, with a harmonic mean of 8.73. Their density-of-states mass, with all bands and valleys, is 6.54 mₑ. At the edge's own wavevector, the next band lies 0.19 eV lower. Among the states within 0.1 eV of the edge, that vertical distance falls to about 0.07 eV."], "on_the_method": {"known_error": "We have no test on bands as narrow as its electrons' and holes', whose masses depend strongly on the functional, and whose real carriers often hop as small polarons."}}, "run_times": {"this_property": ["r²SCAN+rVV10 single point with band energies, 6 runs (68 atoms, 16 k-points): from 9 s (bands at 1 k-point) to 1.7 min (bands at 320 k-points) on 16 vCPUs (AMD EPYC), summing to 5.3 min.", "BoltzTraP2, band interpolation and Boltzmann transport (68 atoms, 5 bands, 300 irreducible k-points): 4 s on 4 vCPUs (AMD EPYC).", "Together these used 85 vCPU-minutes."]}}